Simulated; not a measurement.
{"formula": "YCoSn", "space_group": "P-62m", "property": "electric field gradients and quadrupole couplings", "method": {"name": "r²SCAN", "program": "dft", "known_error": "In our tests on 74 crystals, none a known magnet or with a U, 83 quadrupole couplings lay typically 10% from the measured ones, but small ones can be far off, and in four salts with nearly degenerate d orbitals Fe's Mössbauer splittings were mostly 1.6 to 3 times too large."}, "notes": ["The gradients are for atoms at rest. Vzz is the tensor's principal value of largest size. A coupling is the size of eQVzz/h, for the isotope's tabulated quadrupole moment Q (Stone, IAEA, INDC(NDS)-0833, 2021). A site's number counts its element's sites in the structure's order.", "Spin–orbit coupling is left out, which can move the gradients at and beside Sn. In our tests it moved some heavy elements' by next to nothing, and Bi's in Bi₂Se₃ by over half.", "The remaining notes are on the crystal's structure and ground state.", "r²SCAN puts the magnetic metals Cr, Fe and Co too low in energy beside many of their compounds, so one that has been made can seem unstable, most of all where that element is among its competing phases.", "r²SCAN can give a metal moments that are too large, or that the real one lacks, and can choose the wrong order."], "caution": "Some of these results are doubtful; see the notes after them.", "values": {"sites": {"Y": {"Vzz_1e21_V_per_m2": 0.96, "asymmetry": 0.21}, "Co1": {"Vzz_1e21_V_per_m2": 4.74, "asymmetry": 0.33, "Vzz_axis": "along c", "isotope": "59Co", "quadrupole_coupling_size_MHz": 48.2, "highest_NQR_line_MHz": 10.2}, "Co2": {"Vzz_1e21_V_per_m2": 3.18, "asymmetry": 0.92, "Vzz_axis": "along c", "isotope": "59Co", "quadrupole_coupling_size_MHz": 32.3, "highest_NQR_line_MHz": 6.3}, "Sn": {"Vzz_1e21_V_per_m2": 8.04, "asymmetry": 0.36}}}, "structure": {"cell": {"a": 7.308, "c": 3.929}, "sites": [["Y", "3f", 0.4006, 0, 0], ["Co", "1a", 0, 0, 0], ["Co", "2d", "1/3", "2/3", 0.5], ["Sn", "3g", 0.7468, 0, 0.5]], "relaxed_in": "r²SCAN", "starting_structure": "a calculated one from the Open Quantum Materials Database"}, "ground_state": {"method": "r²SCAN", "program": "dft", "energy_above_hull_meV_per_atom": 133, "magnetic_order": "antiferromagnetic"}, "notes_on_the_results": {"notes": ["By Löwdin's projections, Co1's d orbitals hold 8.03 electrons, and dxy + dx²−y² − (dxz + dyz)/2 − dz² is +0.18, with z along the axis of Vzz; Co2's d orbitals hold 7.81 electrons, and dxy + dx²−y² − (dxz + dyz)/2 − dz² is −0.09, with z along the axis of Vzz. These counts move charge from anions to cations, so they compare only between sites with like neighbours, and to about 0.03 electron. A positive imbalance makes Vzz more positive, but uneven p orbitals, which aren't counted, often outweigh it.", "At Y and Sn, a coarser mesh of k-points may change the gradient by up to a quarter, or by 0.04 × 10²¹ V/m² where it is small.", "The gradients are those of the magnetic state, whose order, uneven filling of the orbitals or slight distortion can give a site a gradient or an asymmetry that the structure's symmetry forbids. Where it makes a site's atoms differ, the largest is given. Vzz runs from −0.89 to +0.96 at Y and from +6.74 to +8.04 at Sn. An NQR line leaves out the hyperfine field of that order, which would split it.", "Where the asymmetry is near 1, Vzz's sign and axis say little.", "The remaining notes are on the crystal's structure and ground state.", "Another structure of this formula, one from the Materials Project in space group Pnma, lies 67 meV per atom below the crystal.", "In its magnetic order, a distortion strains the crystal by up to 0.7% and shifts atoms by up to 0.04 Å, which is averaged out in the structure that is given."]}, "run_times": {"this_property": ["r²SCAN single point with electric field gradients, 2 runs (18 atoms, spin-polarised): 2.5 min (240 k-points) and 4.7 min (520 k-points) on 16 vCPUs (AMD EPYC).", "r²SCAN single point (18 atoms, 240 k-points, spin-polarised): 3.4 min on 16 vCPUs (AMD EPYC).", "Together these used 2.8 vCPU-hours."]}}